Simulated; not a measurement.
{"formula": "C15H16N2O3", "space_group": "P-1", "property": "electric field gradients and quadrupole couplings", "method": {"name": "r²SCAN+rVV10", "program": "dft", "known_error": "In our tests on 74 crystals, 83 quadrupole couplings of various elements lay typically 10% from the measured ones, and within 25% four times in five, though small ones can be far off."}, "notes": ["The gradients are for atoms at rest. Vzz is the tensor's principal value of largest size. A coupling is the size of eQVzz/h, for the isotope's tabulated quadrupole moment Q (Stone, IAEA, INDC(NDS)-0833, 2021). A site's number counts its element's sites in the structure's order.", "Our tests had no ²H, and no ¹⁴N in a molecule. Where water or a CH₃, NH₃ or NH₄ group turns, a measured coupling is an average, and can be far smaller.", "The remaining notes are on the crystal's structure and ground state.", "In a crystal of molecules, the gap in r²SCAN+rVV10 was typically 35 to 45% narrower than by G₀W₀ in our tests."], "caution": "Some of these results are doubtful; see the notes after them.", "values": {"sites": {"C1": {"Vzz_1e21_V_per_m2": -1.89, "asymmetry": 0.95}, "C2": {"Vzz_1e21_V_per_m2": 3.22, "asymmetry": 0.15}, "C3": {"Vzz_1e21_V_per_m2": 3.17, "asymmetry": 0.05}, "C4": {"Vzz_1e21_V_per_m2": 3.64, "asymmetry": 0.4}, "C5": {"Vzz_1e21_V_per_m2": 4.37, "asymmetry": 0.11}, "C6": {"Vzz_1e21_V_per_m2": 3.36, "asymmetry": 0.17}, "C7": {"Vzz_1e21_V_per_m2": 3.5, "asymmetry": 0.09}, "C8": {"Vzz_1e21_V_per_m2": 2.46, "asymmetry": 0.13}, "C9": {"Vzz_1e21_V_per_m2": 3.06, "asymmetry": 0.07}, "C10": {"Vzz_1e21_V_per_m2": 3.09, "asymmetry": 0.12}, "C11": {"Vzz_1e21_V_per_m2": 3.07, "asymmetry": 0.15}, "C12": {"Vzz_1e21_V_per_m2": 3.6, "asymmetry": 0.21}, "C13": {"Vzz_1e21_V_per_m2": -3.36, "asymmetry": 0.17}, "C14": {"Vzz_1e21_V_per_m2": 1.86, "asymmetry": 0.32}, "C15": {"Vzz_1e21_V_per_m2": 1.85, "asymmetry": 0.51}, "H1": {"Vzz_1e21_V_per_m2": 2.87, "asymmetry": 0.05, "isotope": "2H", "quadrupole_coupling_size_MHz": 0.198, "highest_NQR_line_MHz": 0.151}, "H2": {"Vzz_1e21_V_per_m2": 3.09, "asymmetry": 0.19, "isotope": "2H", "quadrupole_coupling_size_MHz": 0.214, "highest_NQR_line_MHz": 0.17}, "H3": {"Vzz_1e21_V_per_m2": 2.78, "asymmetry": 0.08, "isotope": "2H", "quadrupole_coupling_size_MHz": 0.192, "highest_NQR_line_MHz": 0.148}, "H4": {"Vzz_1e21_V_per_m2": 2.69, "asymmetry": 0.07, "isotope": "2H", "quadrupole_coupling_size_MHz": 0.186, "highest_NQR_line_MHz": 0.143}, "H5": {"Vzz_1e21_V_per_m2": 2.45, "asymmetry": 0.24, "isotope": "2H", "quadrupole_coupling_size_MHz": 0.169, "highest_NQR_line_MHz": 0.137}, "H6": {"Vzz_1e21_V_per_m2": 2.88, "asymmetry": 0.07, "isotope": "2H", "quadrupole_coupling_size_MHz": 0.199, "highest_NQR_line_MHz": 0.153}, "H7": {"Vzz_1e21_V_per_m2": 2.72, "asymmetry": 0.09, "isotope": "2H", "quadrupole_coupling_size_MHz": 0.188, "highest_NQR_line_MHz": 0.145}, "H8": {"Vzz_1e21_V_per_m2": 2.75, "asymmetry": 0.1, "isotope": "2H", "quadrupole_coupling_size_MHz": 0.19, "highest_NQR_line_MHz": 0.148}, "H9": {"Vzz_1e21_V_per_m2": 2.66, "asymmetry": 0.08, "isotope": "2H", "quadrupole_coupling_size_MHz": 0.184, "highest_NQR_line_MHz": 0.142}, "H10": {"Vzz_1e21_V_per_m2": 2.85, "asymmetry": 0.06, "isotope": "2H", "quadrupole_coupling_size_MHz": 0.197, "highest_NQR_line_MHz": 0.151}, "H11": {"Vzz_1e21_V_per_m2": 2.88, "asymmetry": 0.06, "isotope": "2H", "quadrupole_coupling_size_MHz": 0.199, "highest_NQR_line_MHz": 0.152}, "H12": {"Vzz_1e21_V_per_m2": 2.88, "asymmetry": 0.05, "isotope": "2H", "quadrupole_coupling_size_MHz": 0.199, "highest_NQR_line_MHz": 0.152}, "H13": {"Vzz_1e21_V_per_m2": 3.09, "asymmetry": 0.19, "isotope": "2H", "quadrupole_coupling_size_MHz": 0.214, "highest_NQR_line_MHz": 0.17}, "H14": {"Vzz_1e21_V_per_m2": 2.82, "asymmetry": 0.21, "isotope": "2H", "quadrupole_coupling_size_MHz": 0.195, "highest_NQR_line_MHz": 0.157}, "H15": {"Vzz_1e21_V_per_m2": 2.85, "asymmetry": 0.06, "isotope": "2H", "quadrupole_coupling_size_MHz": 0.197, "highest_NQR_line_MHz": 0.151}, "H16": {"Vzz_1e21_V_per_m2": 2.93, "asymmetry": 0.09, "isotope": "2H", "quadrupole_coupling_size_MHz": 0.203, "highest_NQR_line_MHz": 0.156}, "O1": {"Vzz_1e21_V_per_m2": -12.2, "asymmetry": 0.66, "isotope": "17O", "quadrupole_coupling_size_MHz": 7.53, "highest_NQR_line_MHz": 2.11}, "O2": {"Vzz_1e21_V_per_m2": 17.6, "asymmetry": 0.67, "isotope": "17O", "quadrupole_coupling_size_MHz": 10.9, "highest_NQR_line_MHz": 3.04}, "O3": {"Vzz_1e21_V_per_m2": -12.6, "asymmetry": 0.54, "isotope": "17O", "quadrupole_coupling_size_MHz": 7.81, "highest_NQR_line_MHz": 2.23}, "N1": {"Vzz_1e21_V_per_m2": -5.32, "asymmetry": 0.62, "Vzz_axis": "at 89° to the line to its nearest atom, an H", "isotope": "14N", "quadrupole_coupling_size_MHz": 2.63, "highest_NQR_line_MHz": 2.38}, "N2": {"Vzz_1e21_V_per_m2": -5.87, "asymmetry": 0.49, "Vzz_axis": "at 88° to the line to its nearest atom, an H", "isotope": "14N", "quadrupole_coupling_size_MHz": 2.9, "highest_NQR_line_MHz": 2.53}}}, "structure": {"cell": {"a": 7.366, "b": 8.627, "c": 11.624, "alpha": 65.99, "beta": 81.75, "gamma": 75.53}, "sites": [["C", "2i", 0.0108, 0.3338, 0.1576], ["C", "2i", 0.0441, 0.5186, 0.8132], ["C", "2i", 0.081, 0.5264, 0.2403], ["C", "2i", 0.1156, 0.7094, 0.9071], ["C", "2i", 0.1648, 0.6682, 0.4982], ["C", "2i", 0.1912, 0.2305, 0.1854], ["C", "2i", 0.2604, 0.424, 0.2666], ["C", "2i", 0.2441, 0.1206, 0.6917], ["C", "2i", 0.3146, 0.275, 0.2403], ["C", "2i", 0.3237, 0.1413, 0.7848], ["C", "2i", 0.3375, 0.1512, 0.5747], ["C", "2i", 0.4192, 0.7992, 0.1304], ["C", "2i", 0.4111, 0.7787, 0.356], ["C", "2i", 0.4914, 0.7974, 0.4501], ["C", "2i", 0.5041, 0.8103, 0.2366], ["H", "2i", 0.0403, 0.6431, 0.2599], ["H", "2i", 0.0693, 0.0752, 0.0832], ["H", "2i", 0.0399, 0.6269, 0.4922], ["H", "2i", 0.1235, 0.772, 0.5341], ["H", "2i", 0.1413, 0.8618, 0.9961], ["H", "2i", 0.1098, 0.0826, 0.7105], ["H", "2i", 0.1825, 0.4353, 0.8344], ["H", "2i", 0.239, 0.1161, 0.1632], ["H", "2i", 0.2615, 0.5584, 0.5622], ["H", "2i", 0.2536, 0.1179, 0.8771], ["H", "2i", 0.2781, 0.1361, 0.5008], ["H", "2i", 0.3567, 0.4616, 0.3076], ["H", "2i", 0.3368, 0.5045, 0.9174], ["H", "2i", 0.3699, 0.6497, 0.9795], ["H", "2i", 0.4538, 0.1935, 0.2607], ["H", "2i", 0.4212, 0.7734, 0.5422], ["O", "2i", 0.2563, 0.8891, 0.1018], ["O", "2i", 0.2459, 0.7278, 0.3734], ["O", "2i", 0.515, 0.7055, 0.0747], ["N", "2i", 0.057, 0.8421, 0.9414], ["N", "2i", 0.2874, 0.6159, 0.933]], "relaxed_in": "r²SCAN+rVV10", "starting_structure": "a measured one from the Crystallography Open Database"}, "ground_state": {"method": "r²SCAN+rVV10", "program": "dft", "energy_above_hull_meV_per_atom": 163, "magnetic_order": "none"}, "notes_on_the_results": {"notes": ["By Löwdin's projections, N1's p orbital along the axis of Vzz holds 1.59 electrons, and the two across it 1.31 each on average; N2's p orbital along the axis of Vzz holds 1.60 electrons, and the two across it 1.30 each on average. These counts move charge from anions to cations, so they compare only between sites with like neighbours, and to about 0.03 electron. In our tests such counts followed large changes of a gradient, but not always those of about 10%.", "Where the asymmetry is near 1, Vzz's sign and axis say little.", "The remaining notes are on the crystal's structure and ground state.", "Its volume ends 9% smaller than in the measured structure from which it began. The calculation leaves out thermal and zero-point expansion."]}, "run_times": {"this_property": ["r²SCAN+rVV10 single point with electric field gradients (72 atoms, 72 k-points): 34 s on 16 vCPUs (Intel Xeon).", "r²SCAN+rVV10 single point (72 atoms, 72 k-points): 66 s on 16 vCPUs (Intel Xeon).", "Together these used 27 vCPU-minutes."]}}